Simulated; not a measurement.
{"formula": "CaRh6Si3As", "space_group": "P-6m2", "property": "electric field gradients and quadrupole couplings", "method": {"name": "r²SCAN", "program": "dft", "known_error": "In our tests on 74 crystals, 83 quadrupole couplings of various elements lay typically 10% from the measured ones, and within 25% four times in five, though small ones can be far off."}, "notes": ["The gradients are for atoms at rest. Vzz is the tensor's principal value of largest size. A coupling is the size of eQVzz/h, for the isotope's tabulated quadrupole moment Q (Stone, IAEA, INDC(NDS)-0833, 2021). A site's number counts its element's sites in the structure's order."], "caution": "Some of these results are doubtful; see the notes after them.", "values": {"sites": {"Ca": {"Vzz_1e21_V_per_m2": -1.92, "asymmetry": 0.0, "isotope": "43Ca", "quadrupole_coupling_size_MHz": 1.9, "highest_NQR_line_MHz": 0.406}, "Rh1": {"Vzz_1e21_V_per_m2": 2.25, "asymmetry": 0.69}, "Rh2": {"Vzz_1e21_V_per_m2": -5.73, "asymmetry": 0.28}, "Si": {"Vzz_1e21_V_per_m2": 3.15, "asymmetry": 0.55}, "As": {"Vzz_1e21_V_per_m2": 3.46, "asymmetry": 0.0, "Vzz_axis": "along c", "isotope": "75As", "quadrupole_coupling_size_MHz": 26.0, "highest_NQR_line_MHz": 13.0}}}, "structure": {"cell": {"a": 7.029, "c": 3.78}, "sites": [["Ca", "1a", 0, 0, 0], ["Rh", "3j", 0.5345, 0.4655, 0], ["Rh", "3k", 0.1958, 0.8042, 0.5], ["Si", "3k", 0.8002, 0.1998, 0.5], ["As", "1c", "1/3", "2/3", 0]], "relaxed_in": "r²SCAN", "starting_structure": "a calculated one, made by putting other elements into a structure from the Materials Project or the Crystallography Open Database and relaxing it with the learned potential PET-OMat"}, "ground_state": {"method": "r²SCAN", "program": "dft", "energy_above_hull_meV_per_atom": 57, "magnetic_order": "none"}, "notes_on_the_results": {"notes": ["By Löwdin's projections, As's p orbital along the axis of Vzz holds 1.09 electrons, and the two across it 1.15 each on average. These counts move charge from anions to cations, so they compare only between sites with like neighbours, and to about 0.03 electron. In our tests an imbalance of under 0.2 electron followed the gradient poorly.", "At Ca, Rh1, Rh2 and Si, a coarser mesh of k-points may change the gradient by up to a quarter, or by 0.04 × 10²¹ V/m² where it is small."]}, "run_times": {"this_property": ["r²SCAN single point with electric field gradients, 2 runs (11 atoms): 25 s (637 k-points) and 41 s (1,377 k-points) on 4 vCPUs (AMD EPYC).", "r²SCAN single point (11 atoms, 637 k-points): 34 s on 4 vCPUs (AMD EPYC).", "Together these used 6.7 vCPU-minutes."]}}